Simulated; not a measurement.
{"formula": "MgV6O15", "space_group": "Cm", "property": "plasma frequency and Fermi velocity", "method": {"name": "r²SCAN+U (U = 1 eV on V)", "program": "The DFT code and BoltzTraP2 26.3.1", "known_error": "In our tests on 28 metals, its plasma frequencies missed the measured ones by 13% in the median and were mostly too high, most of all in the magnets Fe and FeSn, at 1.7 and 2.6 times the measured."}, "notes": ["BoltzTraP2 interpolated the bands from 648 irreducible k-points. The sums over the Fermi surface are at 300 K, without spin–orbit coupling. The plasma frequency is Drude's, unscreened. All electrons are taken to have one mean free path λ, which isn't calculated. Correlations that make electrons heavier are left out.", "These figures depend on the U, and this method can leave a real Mott insulator metallic.", "These are the figures of the magnetic order that is given, and can change much with that order.", "The remaining notes are on the crystal's structure and ground state.", "r²SCAN+U can choose the wrong magnetic order, or give one to a crystal that really has none.", "A U can give moments to a compound with one d electron that really has none, as it does the metal SrVO₃, and VO₂, whose ions really pair."], "caution": "Some of these results are doubtful; see the notes after them.", "structure": {"cell": {"a": 15.398, "b": 3.565, "c": 10.127, "beta": 111.76}, "sites": [["Mg", "2a", 0.0072, 0, -0.0266], ["V", "2a", 0.0982, 0, 0.7084], ["V", "2a", 0.2767, 0, 0.0164], ["V", "2a", 0.326, 0, 0.7146], ["V", "2a", 0.6438, 0, 0.4896], ["V", "2a", 0.6914, 0, 0.1788], ["V", "2a", 0.857, 0, 0.4787], ["O", "2a", 0.0939, 0, 0.869], ["O", "2a", 0.1688, 0, 0.5525], ["O", "2a", 0.2269, 0, 0.173], ["O", "2a", 0.253, 0, 0.8305], ["O", "2a", 0.3499, 0, 0.534], ["O", "2a", 0.3876, 0, 0.0817], ["O", "2a", 0.4308, 0, 0.8463], ["O", "2a", 0.5419, 0, 0.3761], ["O", "2a", 0.5749, 0, 0.0913], ["O", "2a", 0.6204, 0, 0.6739], ["O", "2a", 0.7153, 0, 0.3812], ["O", "2a", 0.7427, 0, 0.028], ["O", "2a", 0.805, 0, 0.6693], ["O", "2a", 0.8654, 0, 0.3277], ["O", "2a", 0.9847, 0, 0.6005]], "relaxed_in": "r²SCAN+U (U = 1 eV on V)", "starting_structure": "a calculated one from the Materials Project"}, "values": {"plasma_frequency_eV": 1.09, "rms_fermi_velocity_1e5_m_per_s": 3.36, "resistivity_times_mean_free_path_1e-16_ohm_m2": 140, "lowest_plasma_frequency_eV": 0.02, "highest_plasma_frequency_eV": 1.88, "resistivity_times_mean_free_path_along_best_axis_1e-16_ohm_m2": 46.7, "resistivity_times_mean_free_path_along_worst_axis_1e-16_ohm_m2": null, "spin_polarisation_of_current_percent": 100}, "ground_state": {"method": "r²SCAN+U", "program": "dft", "energy_above_hull_meV_per_atom": 51, "magnetic_order": "ferromagnetic", "kind_of_order_is_decided_in_this_method": false}, "notes_on_the_results": {"notes": ["The plasma frequency is 1.88 eV along b, 0.05 at 5° from c and 0.02 at 5° from the normal to the bc plane, with a root mean square of 1.09.", "The resistivity times λ is 46.7 × 10⁻¹⁶ Ω m² along b, 63000 at 4° from c and over 100000 at 4° from the normal to the bc plane, with a harmonic mean of 140. A product of over 999 isn't given as a value, since it is only rough, and the k-mesh's noise can make it far too low.", "The mean plasma frequency is 1.09 eV for the majority spin and 0.00 eV for the minority spin, which add in squares. In these sums the two spins have 0.05 and 0.00 states per eV and atom. With one relaxation time, the current's spin polarisation is 100%, in favour of the majority spin.", "A plasma frequency under 0.2 eV may be mostly the k-mesh's noise.", "Its free electrons move almost only along one direction. Such a metal often opens a gap by a Peierls distortion, which needs a larger cell or less symmetry than the relaxation allows.", "The remaining notes are on the crystal's structure and ground state.", "The magnetic order is undecided, since the lowest states are too close to rank with confidence.", "The ground state's Fermi level lies about 0.9 eV above a gap of about 0.9 eV, with 2 electrons between them for every 22 atoms.", "The crystal comes out as a metal with its U, which suits insulators: a U favours moments, and an order of charges or orbitals that would open a gap can be missed."]}, "run_times": {"this_property": ["r²SCAN+U single point with band energies, 5 runs (22 atoms, 640 k-points, spin-polarised): from 99 s (bands at 88 k-points) to 4.2 min (bands at 648 k-points) on 16 vCPUs (AMD EPYC), summing to 14 min.", "BoltzTraP2, band interpolation and Boltzmann transport, 3 runs (22 atoms, 3 bands): from 2 s (88 irreducible k-points) to 3 s (648 irreducible k-points) on 4 vCPUs (AMD EPYC), summing to 7 s.", "Together these used 3.7 vCPU-hours."]}}